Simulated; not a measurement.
{"formula": "BaSi2B2O8", "space_group": "Pnma", "property": "Seebeck coefficient against doping and temperature", "of": {"carriers": "electrons"}, "method": {"name": "Boltzmann equation at a constant relaxation time, on r²SCAN's bands with spin–orbit coupling", "program": "The DFT code and BoltzTraP2 26.3.1", "known_error": "In our only tests with gaps over 1 eV in r²SCAN, on three oxides and TiCoSb, whose gaps reach 2.2 eV, it fell short of all 14 measured coefficients, typically by a third. Our checks add no k-points between the lines that a note describes, so a value can occasionally be off by several times what they show, above all where many bands cross near an edge, as in a supercell."}, "notes": ["Each mass is that of one parabolic band with as many electrons and the same conductivity or Seebeck coefficient.", "The values without an axis are for grains of all orientations side by side.", "While one sign of carrier conducts, the coefficient depends on how the relaxation time changes with energy, and not on its length. The second set of values has scattering in proportion to the density of states, which in doped crystals missed measurements by more, nearly always falling short, and sometimes had the wrong sign.", "The highest power factor is sought among the dopings of 10¹⁷ to 10²¹ per cm³ that give the coefficient the carriers' own sign, and leave the Fermi level within 0.5 eV of the gap.", "Doping only moves the Fermi level in the static crystal's bands, which is crude at 10²¹ per cm³. Phonon drag and polarons are left out, and whether the crystal can be so doped or so heated isn't calculated.", "The remaining notes are on the crystal's structure and ground state.", "The gap in r²SCAN is typically 20 to 30% too narrow, by our tests."], "values": {"net_doping_per_cm3": [1e+18, 1e+19, 1e+20, 1e+21], "seebeck_coefficient_microvolt_per_K": {"300 K": [-411, -220, -72, null], "600 K": [-502, -306, -130, null], "900 K": [-555, -358, -172, null]}, "seebeck_coefficient_with_scattering_by_density_of_states_microvolt_per_K": {"300 K": [-366, -178, -46, null], "600 K": [-453, -258, -90, null], "900 K": [-503, -307, -125, null]}, "seebeck_coefficient_by_axis_microvolt_per_K": {"a": {"300 K": [-412, -220, -73, null], "600 K": [-502, -306, -131, null], "900 K": [-556, -359, -174, null]}, "b": {"300 K": [null, -219, -72, null], "600 K": [-501, -305, -128, null], "900 K": [-554, -356, -171, null]}, "c": {"300 K": [-411, -220, -72, null], "600 K": [-501, -306, -130, null], "900 K": [-555, -358, -172, null]}}, "conductivity_over_relaxation_time_1e18_per_ohm_m_s": {"300 K": [0.052, 0.52, 5.0, null], "600 K": [0.05, 0.5, 4.8, null], "900 K": [0.048, 0.48, 4.7, null]}, "conductivity_over_relaxation_time_by_axis_1e18_per_ohm_m_s": {"a": {"300 K": [0.058, 0.57, 5.5, null], "600 K": [0.056, 0.56, 5.4, null], "900 K": [0.054, 0.54, 5.2, null]}, "b": {"300 K": [null, 0.49, 4.6, null], "600 K": [0.047, 0.47, 4.5, null], "900 K": [0.045, 0.45, 4.3, null]}, "c": {"300 K": [0.051, 0.5, 4.8, null], "600 K": [0.049, 0.48, 4.6, null], "900 K": [0.047, 0.46, 4.5, null]}}, "fermi_level_above_the_conduction_band_bottom_eV": {"300 K": [-0.06, 0.01, 0.14, null], "600 K": [-0.17, -0.05, 0.12, null], "900 K": [-0.31, -0.12, 0.1, null]}, "conductivity_mass_in_electron_masses": {"300 K": [0.54, 0.54, 0.57, null], "600 K": [0.56, 0.56, 0.58, null], "900 K": [0.58, 0.58, 0.61, null]}, "seebeck_mass_in_electron_masses": {"300 K": [0.53, 0.53, 0.54, null], "600 K": [0.53, 0.53, 0.54, null], "900 K": [0.54, 0.54, 0.54, null]}, "highest_power_factor_over_relaxation_time_1e10_W_per_m_K2_s": {"300 K": 3.0, "600 K": 8.1, "900 K": 14}, "doping_at_that_power_factor_per_cm3": {"300 K": 4e+19, "600 K": 9e+19, "900 K": 2e+20}, "seebeck_coefficient_at_that_power_factor_microvolt_per_K": {"300 K": -128, "600 K": -137, "900 K": -140}, "gap_of_these_bands_eV": 6.38}, "structure": {"cell": {"a": 8.162, "b": 8.205, "c": 9.065}, "sites": [["Ba", "4c", 0.1118, 0.25, 0.0825], ["Si", "8d", 0.0739, 0.0668, 0.6891], ["B", "8d", 0.2278, 0.0868, 0.4106], ["O", "4c", 0.2887, 0.25, 0.3782], ["O", "4c", 0.4973, 0.25, 0.8113], ["O", "8d", 0.0692, 0.0649, 0.3387], ["O", "8d", 0.1475, 0.0305, 0.8524], ["O", "8d", 0.2199, 0.0487, 0.5692]], "relaxed_in": "r²SCAN", "starting_structure": "a measured one from the Crystallography Open Database"}, "ground_state": {"method": "r²SCAN", "program": "dft", "energy_above_hull_meV_per_atom": 0, "magnetic_order": "none"}, "notes_on_the_results": {"notes": ["The bands have a gap of 6.38 eV, against a gap of 6.38 eV without spin–orbit coupling.", "Within 0.3 eV of their bottom, the conduction bands have minima at Γ (one valley).", "The sums count the calculated bands' states within 1.2 eV of the band edges, with BoltzTraP2's limit on the Fermi function's argument (fd._FD_XMAX) set to 60. For the second set, our script finds the mean squared velocity at each energy in bins of 0.005 meV, on up to eight randomly shifted k-meshes.", "BoltzTraP2 interpolated the bands from 219 k-points that symmetry leaves distinct, and misses further points near the edges by about 1 meV. The crystal's lattice planes lie up to 9.1 Å apart, so each k-point near a band edge was put on a line of 12 across the zone, at right angles to those planes. As a check, the sums were repeated with lines of half as many, and with a Fourier series that is smoother from one line to the next, each time with other random shifts. That changes the given tables of Seebeck coefficients and conductivities by 5% or less, with a coefficient's size taken as at least 86 μV/K and at most 500. Any that it changes by over 5%, or doesn't give, is null, as is an axis's coefficient wherever its conductivity is. So is any mass or power factor that rests on one, or itself changes by over 10%, or whose best doping isn't settled.", "A Seebeck coefficient is also null where the Fermi level would lie over 0.5 eV beyond the gap, which wasn't calculated."]}, "run_times": {"this_property": ["r²SCAN+SOC single point with band energies, 3 runs (52 atoms, 3×3×3 k-mesh): from 80 s (bands at 20 k-points) to 3.2 min (bands at 61 k-points) on 16 vCPUs (Intel Xeon), summing to 5.9 min.", "r²SCAN+SOC single point with band energies, 2 runs (52 atoms, 3×3×3 k-mesh): 3.5 min (bands at 76 k-points) and 5.0 min (bands at 75 k-points) on 16 vCPUs (Intel Xeon).", "BoltzTraP2, band interpolation and Boltzmann transport, 3 runs (52 atoms, 26 bands): from 47 s to 55 s (both of those: 219 irreducible k-points) on 4 vCPUs (AMD EPYC), summing to 2.5 min.", "BoltzTraP2, band interpolation and search for valleys (52 atoms, 26 bands, 74 irreducible k-points): 2 s on 4 vCPUs (Intel Xeon).", "Together these used 4.0 vCPU-hours."]}}